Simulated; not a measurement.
{"formula": "Sr2Ti6O11N2", "space_group": "Cm", "property": "spin–orbit splittings at the band edges", "method": {"name": "r²SCAN with spin–orbit coupling", "program": "dft", "known_error": "In our tests on 11 semiconductors with no atom heavier than tellurium, r²SCAN's split-off energies were typically 5% under the measured ones (in Carrier and Wei, arXiv:cond-mat/0403409), while its gaps are usually too narrow, and its spin splittings have had only one test against measurement (Sakano et al., arXiv:1205.3005)."}, "notes": ["The bands, and so the gap, were made self-consistent with spin–orbit coupling, with no atom moved.", "Coordinates of k are in the reciprocal axes of the conventional cell.", "The remaining notes are on the crystal's structure and ground state.", "The gap in r²SCAN is typically 20 to 30% too narrow, by our tests."], "caution": "The crystal's structure or ground state is in some doubt; see the notes after the results.", "values": {"r²SCAN_gap_without_the_coupling_eV": 2.24, "r²SCAN_gap_with_the_coupling_eV": 2.23, "valence_top_at": "near k = (0.63, 0.47, −0.06)", "conduction_bottom_at": "Γ", "valence_spin_splitting_meV": 4, "valence_spin_splitting_coefficient_α_eV_Å": "under 0.05", "conduction_spin_splitting_meV": 0, "conduction_spin_splitting_coefficient_α_eV_Å": "under 0.05"}, "structure": {"cell": {"a": 15.051, "b": 3.821, "c": 9.236, "beta": 98.98}, "sites": [["Sr", "2a", 0, 0, 0], ["Sr", "2a", 0.0978, 0, 0.5327], ["Ti", "2a", 0.3113, 0, 0.0125], ["Ti", "2a", 0.3771, 0, 0.3448], ["Ti", "2a", 0.4307, 0, 0.6711], ["Ti", "2a", 0.6646, 0, 0.8634], ["Ti", "2a", 0.7094, 0, 0.2189], ["Ti", "2a", 0.7853, 0, 0.5352], ["O", "2a", 0.1816, 0, 0.894], ["O", "2a", 0.2415, 0, 0.2054], ["O", "2a", 0.2988, 0, 0.5475], ["O", "2a", 0.3793, 0, 0.8766], ["O", "2a", 0.4158, 0, 0.1619], ["O", "2a", 0.5414, 0, 0.7978], ["O", "2a", 0.6109, 0, 0.0771], ["O", "2a", 0.6673, 0, 0.3951], ["O", "2a", 0.6959, 0, 0.6821], ["O", "2a", 0.7819, 0, 0.0191], ["O", "2a", 0.9015, 0, 0.6734], ["N", "2a", 0.4759, 0, 0.4955], ["N", "2a", 0.8376, 0, 0.3599]], "relaxed_in": "r²SCAN", "starting_structure": "a calculated one from the Alexandria database"}, "ground_state": {"method": "r²SCAN", "program": "dft", "energy_above_hull_meV_per_atom": 54, "magnetic_order": "none"}, "notes_on_the_results": {"notes": ["Without the coupling, neither edge is a threefold level that lies clear of the other bands, so no split-off energy is given.", "Spins at the valence edge: the band's two branches lie 3.5 meV apart. The edge lies 0.078 Å⁻¹ from the zone-boundary point k = (0.5, 0.5, 0), where time reversal makes them meet, and 1.4 meV higher than the band there. Near that point they have no splitting that is linear in k, or one with a coefficient under 0.05 eV Å. The fit gives about 0.025, which is too small to be resolved here.", "Spins at the conduction edge: the band's two branches lie within 1 meV of each other. Near Γ they have no splitting that is linear in k, or one with a coefficient under 0.05 eV Å. The fit gives about 0.016, which is too small to be resolved here.", "The remaining notes are on the crystal's structure and ground state.", "Another structure of this formula, one from the Materials Project in space group Cm too but with its atoms arranged differently, lies 16 meV per atom below the crystal."]}, "run_times": {"this_property": ["r²SCAN+SOC single point with band energies (21 atoms, 36 k-points, with a search for the band edges over many further k-points): 79 s on 16 vCPUs (AMD EPYC)."]}}